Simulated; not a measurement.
{"formula": "HfO2", "crystal": "monoclinic HfO2", "space_group": "P2_1/c", "property": "how much a point defect lowers the lattice thermal conductivity", "of": {"defect": "Zr on Hf's site", "site": "4e (0.2237, 0.0417, 0.2922)", "charge": 0, "unpaired_electrons": 0, "guest's_distance_from_that_site_in_r²SCAN_Å": 0.01, "masses_amu": {"Zr": 91.2, "Hf": 178.5}, "1e20_per_cm3_as_percent_of_the_atoms": 0.11}, "series": ["Defects on Hf's site in monoclinic HfO2, at a charge of 0, as scatterers of heat", "Zr on Hf's site in monoclinic HfO2, at each charge, as a scatterer of heat", "Zr on Hf's site in different crystals, at a charge of 0, as a scatterer of heat"], "method": {"programs": "VASP 6.6.1 for the forces, phono3py 4.13 for three-phonon scattering and the Boltzmann equation, FourPhonon 1.3 for four-phonon scattering, and our own scripts for the sum over the three lowest branches, isotope scattering (by Tamura's formula), relaxations, force constants and T-matrix", "steps": ["The defect's spin and starting structure were taken from a separate search of ours in VASP, among several structures.", "It was relaxed in r²SCAN in supercells of 72 and 144 sites, and from r²SCAN's structure in HSE06 and in PBEsol in 72, each at that method's own lattice constants. Its distances and stretching constants are given for the large supercell in r²SCAN, and for the small one in the other two.", "In each of those, force constants were calculated for the guest and its first neighbours, and for any far-moved or spin-bearing atoms and their neighbours, by moves of ±0.02 Å, with symmetry used for equivalent atoms. In r²SCAN's small supercell that was done for the nearest 14 atoms, out to about the second neighbours, and every method takes the outer ones' part from there. HSE06 and PBEsol take the change from the small supercell to the large one from r²SCAN. Further out, to about 9 Å, the change in the force constants comes from the defect's strain and the pure crystal's third-order constants.", "Each phonon's rate of scattering is the T-matrix's, which holds to all orders for one defect in an endless crystal (after Mingo and others, 2010). It's averaged over the defect's orientations, multiplied by the concentration, and added to the phonon's other rates. A rate that is given for a frequency is a weighted mean over the phonons within about 12% of it, each scaled to it as the fourth power (or within about 20% and as the square, for the pure crystal's). So near a sharp resonance it can be far from the rate at that very frequency. Mass and bonds interfere, so their separate parts don't add up to the whole. A resonance here is a frequency at which one scattering channel's phase shift rises through an odd multiple of π/2, where that channel scatters as strongly as it can. It may be sharp or very broad, and is counted only if the shift goes on by at least 0.1π before it falls back. The shifts are found with the crystal's spectrum smoothed over about 0.2% of its highest frequency, so a resonance that needs a sharper feature of that spectrum, such as a flat band's edge, isn't counted. In 200 tests on coarser grids of frequencies and wavevectors, 96% gave the same result within 3%. In the others the lowest resonance moved by up to 60%, or was found on only one grid.", "The pure crystal was relaxed in each method, at 0 K and with no thermal expansion. HSE06's was relaxed in r²SCAN with the hybrid's change in the forces and stress added, as found in a supercell of 72 atoms.", "Its harmonic force constants come from moving each atom by ±0.02 Å, in r²SCAN in a supercell of 144 atoms. HSE06's and PBEsol's are those, plus the method's own difference from r²SCAN in 72 atoms. Each supercell has one k-point, away from Γ, and a cutoff of 420 eV. The dipoles' long-range part has VASP's Born charges in PBEsol, and the electronic permittivity in r²SCAN from our DFT code. It's multiplied by 1.03 in HSE06 and 0.92 in PBEsol, as fitted to their distant force constants.", "Its third- and fourth-order constants were fitted to the forces in small, randomly shaken supercells, in r²SCAN and in PBEsol. HSE06 has no fit of its own. It takes r²SCAN's, with the third order multiplied by 1.02, the ratio of the two methods' cubic forces in one shaken supercell.", "The conductivity is the lattice's alone, with three-phonon, four-phonon and natural isotope scattering, and is a mean over directions unless one is named. Relaxation times were summed over a mesh of 2,197 wavevectors, except in the three lowest branches, which our own script summed over 6,000 distinct ones that crowd towards Γ. There the three- and four-phonon rates are interpolated, with the three-phonon ones near Γ calculated on meshes two and four times as fine. For longer waves than were calculated, both are taken to fall as the square of the frequency. What the full solution of the Boltzmann equation adds to the relaxation times' result was taken from a mesh of 125 wavevectors, and the tunnelling between branches was added."], "known_error": "This method missed our pass mark against measurements at 300 K. For 11 impurities that give few free carriers, r²SCAN's added thermal resistivity is typically off by a factor of 1.6, either way, where the mark was 1.5. The worst three are off by 2.5 to 3, and the conductivity itself typically by 22%. Of 21 pairs of their samples that differ clearly, 15 are in the right order. A twelfth impurity gave no result. No oxide is in that check. The change in the force constants is cut off beyond the nearest atoms, in every method alike. Against r²SCAN's own forces for a frozen sound wave, on ten dopants, that put the bonds' part of the scattering off by about 10% in the middle of the acoustic band, and by a typical factor of 1.5 (2.7 at worst) at the lowest frequencies tested, either way. Against published calculations of 12 defects, r²SCAN's added resistivity is within 40% for nine. For three shallow dopants it's about two to four times smaller than theirs, which we haven't explained."}, "results": {"r²SCAN": {"mean_conductivity_at_300_K_W_per_m_K": {"pure": 13.1, "1e17 per cm³": 13.1, "1e18 per cm³": 13.1, "1e19 per cm³": 13.0, "1e20 per cm³": 12.6, "1e21 per cm³": 10.5}, "defects_per_cm3_that_lower_it_by": {"a tenth": 3.6e+20, "half": "over 1e21"}, "with_1e20_defects_per_cm3": {"fall_at_300_K_percent": 3.4, "added_thermal_resistivity_at_300_K_m_K_per_kW": 2.7, "conductivity_at_300_K_with_part_of_the_scattering_W_per_m_K": {"the change of mass alone": 12.6, "the change of the bonds alone": 13.1}, "other_conductivities_W_per_m_K": {"along a, at 300 K": {"pure": 13.1, "with_defects": 12.6}, "along b, at 300 K": {"pure": 14.9, "with_defects": 14.4}, "across a and b, at 300 K": {"pure": 11.2, "with_defects": 10.9}, "at 200 K": {"pure": 21.7, "with_defects": 20.4}, "at 400 K": {"pure": 9.51, "with_defects": 9.3}, "at 600 K": {"pure": 6.32, "with_defects": 6.23}, "with boundaries that limit free paths to 20 nm, at 300 K": {"pure": 5.41, "with_defects": 5.23}, "with boundaries that limit free paths to 100 nm, at 300 K": {"pure": 8.42, "with_defects": 8.09}, "with boundaries that limit free paths to 1000 nm, at 300 K": {"pure": 11.4, "with_defects": 10.9}}, "below_which_half_of_the_heat_is_carried_by_relaxation_times_at_300_K": {"frequency_THz": {"pure": 2.3}, "free_path_nm": {"pure": 41}}, "mean_scattering_rates_of_phonons_at_300_K_per_ns": {"1.5 THz": {"by_the_defects": 0.28, "by_their_mass_alone": 0.27, "by_their_bonds_alone": 0.019, "in_the_pure_crystal": 40}, "2 THz": {"by_the_defects": 0.9, "by_their_mass_alone": 0.91, "by_their_bonds_alone": 0.055, "in_the_pure_crystal": 61}, "3 THz": {"by_the_defects": 6.0, "by_their_mass_alone": 6.3, "by_their_bonds_alone": 0.34, "in_the_pure_crystal": 120}, "4 THz": {"by_the_defects": 24, "by_their_mass_alone": 25, "by_their_bonds_alone": 0.76, "in_the_pure_crystal": 180}, "6 THz": {"by_the_defects": 38, "by_their_mass_alone": 38, "by_their_bonds_alone": 0.79, "in_the_pure_crystal": 330}, "8 THz": {"by_the_defects": 49, "by_their_mass_alone": 51, "by_their_bonds_alone": 4.4, "in_the_pure_crystal": 670}}}, "lowest_resonance": {"frequency_THz": 6.3}, "the_guest's_neighbours": [{"to": "1 O", "distance_Å": 2.05, "stretching_constant_eV_per_Å2": 7.3}, {"to": "1 O", "distance_Å": 2.06, "stretching_constant_eV_per_Å2": 6.5}, {"to": "1 O", "distance_Å": 2.15, "stretching_constant_eV_per_Å2": 4.2}, {"to": "1 O", "distance_Å": 2.15, "stretching_constant_eV_per_Å2": 3.7}, {"to": "1 O", "distance_Å": 2.18, "stretching_constant_eV_per_Å2": 3.6}, {"to": "1 O", "stretching_constant_eV_per_Å2": 1.7}, {"to": "1 O", "stretching_constant_eV_per_Å2": 0.4}], "Hf's_neighbours_in_the_pure_crystal": [{"to": "1 O", "distance_Å": 2.03, "stretching_constant_eV_per_Å2": 7.6}, {"to": "1 O", "distance_Å": 2.04, "stretching_constant_eV_per_Å2": 6.7}, {"to": "2 O", "distance_Å": 2.13, "stretching_constant_eV_per_Å2": 4.0}, {"to": "1 O", "distance_Å": 2.15, "stretching_constant_eV_per_Å2": 3.6}, {"to": "1 O", "distance_Å": 2.22, "stretching_constant_eV_per_Å2": 0.2}, {"to": "1 O", "stretching_constant_eV_per_Å2": 1.1}], "principal_stiffnesses_against_moving_that_atom_alone_eV_per_Å2": {"Zr": [22.9, 24.7, 24.9], "Hf in the pure crystal": [23.6, 24.7, 25.1]}}, "HSE06": {"mean_conductivity_at_300_K_W_per_m_K": {"pure": 13.0, "1e17 per cm³": 13.0, "1e18 per cm³": 13.0, "1e19 per cm³": 13.0, "1e20 per cm³": 12.6, "1e21 per cm³": 10.5}, "defects_per_cm3_that_lower_it_by": {"a tenth": 3.7e+20, "half": "over 1e21"}, "with_1e20_defects_per_cm3": {"fall_at_300_K_percent": 3.3, "added_thermal_resistivity_at_300_K_m_K_per_kW": 2.6, "conductivity_at_300_K_with_part_of_the_scattering_W_per_m_K": {"the change of mass alone": 12.6, "the change of the bonds alone": 13.0}, "other_conductivities_W_per_m_K": {"along a, at 300 K": {"pure": 13.2, "with_defects": 12.8}, "along b, at 300 K": {"pure": 14.6, "with_defects": 14.1}, "across a and b, at 300 K": {"pure": 11.4, "with_defects": 11.0}, "at 200 K": {"pure": 21.7, "with_defects": 20.4}, "at 400 K": {"pure": 9.49, "with_defects": 9.28}, "at 600 K": {"pure": 6.31, "with_defects": 6.24}, "with boundaries that limit free paths to 20 nm, at 300 K": {"pure": 5.4, "with_defects": 5.22}, "with boundaries that limit free paths to 100 nm, at 300 K": {"pure": 8.4, "with_defects": 8.07}, "with boundaries that limit free paths to 1000 nm, at 300 K": {"pure": 11.3, "with_defects": 10.9}}, "below_which_half_of_the_heat_is_carried_by_relaxation_times_at_300_K": {"frequency_THz": {"pure": 2.3}, "free_path_nm": {"pure": 41}}, "mean_scattering_rates_of_phonons_at_300_K_per_ns": {"1.5 THz": {"by_the_defects": 0.26, "by_their_mass_alone": 0.26, "by_their_bonds_alone": 0.012, "in_the_pure_crystal": 40}, "2 THz": {"by_the_defects": 0.86, "by_their_mass_alone": 0.88, "by_their_bonds_alone": 0.036, "in_the_pure_crystal": 61}, "3 THz": {"by_the_defects": 5.9, "by_their_mass_alone": 6.2, "by_their_bonds_alone": 0.25, "in_the_pure_crystal": 120}, "4 THz": {"by_the_defects": 23, "by_their_mass_alone": 25, "by_their_bonds_alone": 0.65, "in_the_pure_crystal": 190}, "6 THz": {"by_the_defects": 36, "by_their_mass_alone": 37, "by_their_bonds_alone": 0.57, "in_the_pure_crystal": 330}, "8 THz": {"by_the_defects": 48, "by_their_mass_alone": 49, "by_their_bonds_alone": 3.6, "in_the_pure_crystal": 670}}}, "lowest_resonance": {"frequency_THz": 6.4}, "the_guest's_neighbours": [{"to": "1 O", "distance_Å": 2.04, "stretching_constant_eV_per_Å2": 7.1}, {"to": "1 O", "distance_Å": 2.05, "stretching_constant_eV_per_Å2": 6.3}, {"to": "2 O", "distance_Å": 2.14, "stretching_constant_eV_per_Å2": 3.9}, {"to": "1 O", "distance_Å": 2.17, "stretching_constant_eV_per_Å2": 3.4}, {"to": "1 O", "stretching_constant_eV_per_Å2": 1.4}, {"to": "1 O", "stretching_constant_eV_per_Å2": 0.0}], "Hf's_neighbours_in_the_pure_crystal": [{"to": "1 O", "distance_Å": 2.03, "stretching_constant_eV_per_Å2": 7.2}, {"to": "1 O", "distance_Å": 2.04, "stretching_constant_eV_per_Å2": 6.5}, {"to": "2 O", "distance_Å": 2.12, "stretching_constant_eV_per_Å2": 4.0}, {"to": "1 O", "distance_Å": 2.15, "stretching_constant_eV_per_Å2": 3.6}, {"to": "1 O", "distance_Å": 2.22, "stretching_constant_eV_per_Å2": -0.2}, {"to": "1 O", "distance_Å": 2.23, "stretching_constant_eV_per_Å2": 1.0}], "principal_stiffnesses_against_moving_that_atom_alone_eV_per_Å2": {"Zr": [23.2, 24.9, 25.3], "Hf in the pure crystal": [24.0, 25.2, 25.5]}}, "PBEsol": {"mean_conductivity_at_300_K_W_per_m_K": {"pure": 13.2, "1e17 per cm³": 13.2, "1e18 per cm³": 13.2, "1e19 per cm³": 13.2, "1e20 per cm³": 12.8, "1e21 per cm³": 10.6}, "defects_per_cm3_that_lower_it_by": {"a tenth": 3.6e+20, "half": "over 1e21"}, "with_1e20_defects_per_cm3": {"fall_at_300_K_percent": 3.4, "added_thermal_resistivity_at_300_K_m_K_per_kW": 2.6, "conductivity_at_300_K_with_part_of_the_scattering_W_per_m_K": {"the change of mass alone": 12.8, "the change of the bonds alone": 13.2}, "other_conductivities_W_per_m_K": {"along a, at 300 K": {"pure": 13.0, "with_defects": 12.6}, "along b, at 300 K": {"pure": 15.4, "with_defects": 14.9}, "across a and b, at 300 K": {"pure": 11.3, "with_defects": 10.9}, "at 200 K": {"pure": 22.2, "with_defects": 20.9}, "at 400 K": {"pure": 9.56, "with_defects": 9.34}, "at 600 K": {"pure": 6.33, "with_defects": 6.25}, "with boundaries that limit free paths to 20 nm, at 300 K": {"pure": 5.37, "with_defects": 5.19}, "with boundaries that limit free paths to 100 nm, at 300 K": {"pure": 8.44, "with_defects": 8.11}, "with boundaries that limit free paths to 1000 nm, at 300 K": {"pure": 11.4, "with_defects": 11.0}}, "below_which_half_of_the_heat_is_carried_by_relaxation_times_at_300_K": {"frequency_THz": {"pure": 2.3}, "free_path_nm": {"pure": 42}}, "mean_scattering_rates_of_phonons_at_300_K_per_ns": {"1.5 THz": {"by_the_defects": 0.28, "by_their_mass_alone": 0.29, "by_their_bonds_alone": 0.017, "in_the_pure_crystal": 40}, "2 THz": {"by_the_defects": 0.92, "by_their_mass_alone": 0.96, "by_their_bonds_alone": 0.05, "in_the_pure_crystal": 60}, "3 THz": {"by_the_defects": 5.7, "by_their_mass_alone": 6.2, "by_their_bonds_alone": 0.28, "in_the_pure_crystal": 120}, "4 THz": {"by_the_defects": 23, "by_their_mass_alone": 25, "by_their_bonds_alone": 0.66, "in_the_pure_crystal": 180}, "6 THz": {"by_the_defects": 39, "by_their_mass_alone": 40, "by_their_bonds_alone": 0.72, "in_the_pure_crystal": 320}, "8 THz": {"by_the_defects": 45, "by_their_mass_alone": 47, "by_their_bonds_alone": 3.5, "in_the_pure_crystal": 670}}}, "lowest_resonance": {"frequency_THz": 6.3}, "the_guest's_neighbours": [{"to": "1 O", "distance_Å": 2.04, "stretching_constant_eV_per_Å2": 7.0}, {"to": "1 O", "distance_Å": 2.05, "stretching_constant_eV_per_Å2": 6.4}, {"to": "1 O", "distance_Å": 2.14, "stretching_constant_eV_per_Å2": 4.2}, {"to": "1 O", "distance_Å": 2.15, "stretching_constant_eV_per_Å2": 3.9}, {"to": "1 O", "distance_Å": 2.17, "stretching_constant_eV_per_Å2": 3.4}, {"to": "1 O", "distance_Å": 2.23, "stretching_constant_eV_per_Å2": 2.0}, {"to": "1 O", "stretching_constant_eV_per_Å2": 0.4}], "Hf's_neighbours_in_the_pure_crystal": [{"to": "1 O", "distance_Å": 2.03, "stretching_constant_eV_per_Å2": 7.2}, {"to": "1 O", "distance_Å": 2.04, "stretching_constant_eV_per_Å2": 6.7}, {"to": "2 O", "distance_Å": 2.13, "stretching_constant_eV_per_Å2": 4.1}, {"to": "1 O", "distance_Å": 2.15, "stretching_constant_eV_per_Å2": 3.5}, {"to": "1 O", "distance_Å": 2.22, "stretching_constant_eV_per_Å2": 0.3}, {"to": "1 O", "distance_Å": 2.22, "stretching_constant_eV_per_Å2": 1.7}], "principal_stiffnesses_against_moving_that_atom_alone_eV_per_Å2": {"Zr": [22.1, 24.0, 24.2], "Hf in the pure crystal": [23.0, 24.4, 24.5]}}}, "structure": {"host": {"cell_in_Å": {"r²SCAN": {"a": 5.09, "b": 5.158, "c": 5.266, "β": 99.473}, "HSE06": {"a": 5.091, "b": 5.147, "c": 5.263, "β": 99.523}, "PBEsol": {"a": 5.075, "b": 5.156, "c": 5.243, "β": 99.625}}, "sites_in_r²SCAN": [["Hf", "4e", 0.2237, 0.0417, 0.2922], ["O", "4e", 0.0523, 0.7422, 0.5209], ["O", "4e", 0.4295, 0.1655, 0.6568]], "starting_structure": "a measured one from the Crystallography Open Database"}, "the_guest's_place_in_r²SCAN_as_fractions_of_the_cell": [0.224, 0.042, 0.291], "nearby_atoms_in_r²SCAN_in_Å_from_the_guest_with_x_along_a_and_y_in_the_plane_of_a_and_b": [["Zr", 0.0, 0.0, 0.0], ["O", 1.17, 1.53, -0.7], ["O", 1.74, -1.07, 0.28], ["O", 0.74, 0.64, 1.92], ["O", -0.65, -1.48, -1.41], ["O", -1.58, 1.12, 0.99], ["O", -1.14, 1.04, -1.63], ["O", -1.09, -1.56, 1.21], ["Hf", 2.46, -0.43, 2.17], ["Hf", 0.43, 2.16, -2.59], ["Hf", -0.43, 2.15, 2.61], ["Hf", -2.21, 2.58, -0.43], ["Hf", -2.21, -2.58, -0.43], ["Hf", -2.64, -0.43, 2.17]]}, "notes": {"on all the methods": ["These values are for this defect alone, spread at random, with no clusters or precipitates. The higher concentrations may be far more than the crystal can dissolve.", "Spin–orbit coupling is left out.", "In r²SCAN, the added resistivity at 1e20 per cm³ changes by 0.69% without the finest mesh of wavevectors, by relaxation times, and by 1.4% if the second neighbours' own force constants come from the strain alone.", "One of the pure crystal's shear moduli can be found from its long waves in two ways, which elasticity requires to agree. As speeds of sound, they differ by 9% in r²SCAN, probably from errors in the supercell's most distant force constants. ", "The fit of r²SCAN's third-order constants leaves 9.4% of the cubic forces unexplained, against 3 to 6% in most of our crystals, so the pure crystal's scattering is less sure.", "The pure crystal's own force constants and scattering rates were calculated once beforehand, in 731 core-hours, which the runs below leave out."]}, "run_times": ["r²SCAN relaxation in VASP (72 atoms): 589 s on 16 vCPUs (AMD EPYC).", "r²SCAN force constants in VASP, 3 runs (72 atoms): 1,558 to 1,744 s each on 16 vCPUs (AMD EPYC).", "the change in the force constants, and the supercell's stability, 4 runs: 1 to 2 s each on 4 vCPUs (AMD EPYC, Intel Xeon).", "r²SCAN relaxation in VASP (144 atoms): 741 s on 32 vCPUs (AMD EPYC).", "r²SCAN force constants in VASP, 4 runs (144 atoms): 1,910 to 3,563 s each on 32 vCPUs (AMD EPYC, Intel Xeon).", "the T-matrix, and the Boltzmann equation in phono3py, 3 runs: 167 to 222 s each on 16 vCPUs (AMD EPYC, Intel Xeon).", "the scattering's phase shifts, for any resonances, 3 runs: 62 to 67 s each on 16 vCPUs (AMD EPYC).", "HSE06 relaxation in VASP (72 atoms): 735 s on 16 vCPUs (AMD EPYC).", "HSE06 force constants in VASP, 8 runs (72 atoms): 1,605 to 2,720 s each on 16 vCPUs (AMD EPYC, Intel Xeon).", "PBEsol relaxation in VASP (72 atoms): 140 s on 16 vCPUs (Intel Xeon).", "PBEsol force constants in VASP (72 atoms): 1,931 s on 16 vCPUs (Intel Xeon)."]}